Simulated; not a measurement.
{"formula": "NaBa2Ni3O6", "space_group": "C2/m", "property": "band gap", "method": {"name": "HSE06, without phonons or spin–orbit coupling", "program": "dft", "known_error": "In our tests on 44 magnetic insulators of 3d metals, HSE06 missed the measured gap, mostly an edge of absorption, by 0.7 eV on average, and was usually too wide."}, "notes": ["The least direct gap is taken within one spin.", "HSE06's band edges were sought on its k-mesh, at points where the ground state's bands lie at or near their edges, and where its own levels pointed to a narrower gap. So a place that symmetry doesn't fix is usually taken from those bands, and is only rough.", "Coordinates of k are in the reciprocal axes of the conventional cell.", "The remaining notes are on the crystal's structure and ground state.", "r²SCAN+U can choose the wrong magnetic order, or give one to a crystal that really has none.", "With a U, an order of the d orbitals can distort a crystal far more than it really does."], "caution": "The crystal's structure or ground state is in some doubt; see the notes after the results.", "structure": {"cell": {"a": 8.275, "b": 11.229, "c": 8.228, "beta": 119.15}, "sites": [["Na", "4i", 0.1781, 0, 0.3458], ["Ba", "4g", 0, 0.2717, 0], ["Ba", "4h", 0, 0.2515, 0.5], ["Ni", "4i", 0.1926, 0, 0.9942], ["Ni", "4i", 0.2002, 0, 0.7126], ["Ni", "4i", 0.4959, 0, 0.2865], ["O", "8j", 0.0993, 0.1112, 0.8054], ["O", "8j", 0.1864, 0.388, 0.3666], ["O", "8j", 0.1969, 0.3899, 0.8179]], "relaxed_in": "r²SCAN+U (U = 2.4 eV on Ni)", "starting_structure": "a measured one from the Crystallography Open Database"}, "values": {"band_gap_eV": 1.9, "gap_type": "indirect", "valence_top_at": "near k = (0.67, 0, −0.33)", "conduction_bottom_at": "near k = (0, 0, 0.33)", "least_direct_gap_eV": 1.94, "least_direct_gap_at": "near k = (0.67, 0, −0.33)", "sizes_of_the_largest_moments_within_atomic_spheres_μB": {"Ni": 0.78}}, "ground_state": {"method": "r²SCAN+U", "program": "dft", "energy_above_hull_meV_per_atom": 5, "band_gap_eV": 0.75, "magnetic_order": "ferromagnetic", "kind_of_order_is_decided_in_this_method": false}, "notes_on_the_results": {"notes": ["Both edges belong to the minority spin.", "The remaining notes are on the crystal's structure and ground state.", "The crystal's relaxation began in space group Fmmm with 24 atoms in the primitive cell, and didn't keep that symmetry.", "The magnetic order is undecided, since the lowest states are too close to rank with confidence.", "The gap depends on the order: in r²SCAN+U and on the same k-points, another state, with opposed spins and no net moment, has a gap that is 0.08 eV wider."]}, "run_times": {"this_property": ["HSE06 single point with band energies (24 atoms, 3×3×3 k-mesh, bands at 10 k-points, spin-polarised): 74 s on 16 vCPUs (AMD EPYC)."]}}